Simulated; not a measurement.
{"formula": "MoNF3", "space_group": "P-1", "property": "orbital make-up of the electronic states", "method": {"name": "r²SCAN+rVV10, with Löwdin's projections of the states", "program": "our DFT code", "known_error": "In our tests on 61 crystals, our DFT code and VASP agreed within 0.05 eV on a centre and 1 point on a share nine times in ten, but another choice of orbitals often changes a share by 10 to 60% of itself, and typically moves a centre by 0.1 eV, or by 0.3 for an early metal's d and 0.7 for a metal's p."}, "notes": ["Our DFT code projects the states on free atoms' orbitals, made orthogonal by Löwdin's method, and our own script averages over energy, so counts and shares are approximate.", "A shell's centre is the mean energy of the middle 80% of its filled states, over all its element's atoms, and its marks are the means around their 10% and 90% points. Its count includes its share of the bonds, so a formally empty shell has one too.", "What a shell has below the lowest energy that is counted, as in the 2s bands of N, O and F, is left out, so its count can be short.", "Energies are from the valence-band top, and states are counted down to −12 eV. A shell may have gaps between its marks, so its centre is a mean and needn't be a level. Weight in a distant band can pull a mark far out, and the centre too.", "The shares of the highest filled and the lowest empty state are means over any states that are degenerate with them. Those within 0.3 eV can differ, since a flatter band nearby can outweigh that state.", "The rest of the states lies in shells that aren't named, such as most elements' outer s, or in no orbital, as between the atoms. Most metals' empty p shells aren't projected on, so their neighbours' counts and shares take in part of that weight.", "The remaining notes are on the crystal's structure and ground state.", "The gap of a halide in r²SCAN+rVV10 is typically 25 to 35% too narrow, by our tests."], "structure": {"cell": {"a": 5.237, "b": 7.851, "c": 7.93, "alpha": 67.55, "beta": 80.85, "gamma": 79.48}, "sites": [["Mo", "2i", -0.0101, 0.1323, 0.1379], ["Mo", "2i", 0.3176, 0.4709, 0.7175], ["N", "2i", 0.1895, 0.6906, 0.8126], ["N", "2i", 0.1722, 0.3104, 0.8956], ["F", "2i", 0.0521, 0.6, 0.5728], ["F", "2i", 0.1291, 0.0738, 0.6791], ["F", "2i", 0.218, 0.9041, 0.0267], ["F", "2i", 0.2942, 0.1063, 0.2399], ["F", "2i", 0.3721, 0.529, 0.1994], ["F", "2i", 0.5315, 0.6669, 0.4366]], "relaxed_in": "r²SCAN+rVV10", "starting_structure": "a calculated one from the Open Quantum Materials Database"}, "values": {"filled_shells": {"Mo 4d": {"electrons_per_atom": 3.4, "centre_eV": -3.83, "lower_mark_eV": -5.5, "upper_mark_eV": -0.8}, "N 2p": {"electrons_per_atom": 3.6, "centre_eV": -1.83, "lower_mark_eV": -4.6, "upper_mark_eV": -0.4}, "F 2p": {"electrons_per_atom": 5.4, "centre_eV": -3.41, "lower_mark_eV": -5.2, "upper_mark_eV": -1.7}}, "shares_within_0.3_eV_of_the_valence_band_top_percent": {"N 2p": 56, "Mo 4d": 25, "F 2p": 17, "the rest": 2}, "shares_within_0.3_eV_of_the_conduction_band_bottom_percent": {"Mo 4d": 72, "F 2p": 24, "N 2p": 1, "the rest": 3}, "shares_of_the_highest_filled_state_percent": {"N 2p": 57, "Mo 4d": 23, "F 2p": 18, "the rest": 2}, "shares_of_the_lowest_empty_state_percent": {"Mo 4d": 72, "F 2p": 22, "N 2p": 3, "the rest": 3}}, "ground_state": {"method": "r²SCAN+rVV10", "program": "our DFT code", "energy_above_hull_meV_per_atom": 84, "magnetic_order": "none"}, "run_times": {"this_property": ["Our DFT code, r²SCAN+rVV10 single point with density of states (20 atoms, 80 k-points, 704-point k-mesh for the density of states): 64 s on 16 vCPUs (AMD EPYC)."]}}